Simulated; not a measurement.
{"film": "amorphous In–Zn oxide (In:Zn = 1:5)", "defect": "an added O₂ molecule", "series": "O₂ molecules in amorphous In–Zn oxide (In:Zn = 1:5), from site to site", "method": "Plane-wave PAW DFT in our DFT code, at the one k-point (¼, ¼, ¼) and at the film's own fixed lattice. r²SCAN found the structures, with the middle of a smooth cutoff at 330 eV in the searches and then at 540 eV. HSE06, DD-PBE0 and HISS are single points at those structures, at 510 eV. DD-PBE0 has 1/ε∞ = 0.253 of exact exchange, by the film's calculated ε∞, and HISS is a double range-separated hybrid. An even number of electrons was relaxed without spin, and then tested for a lower magnetic state in r²SCAN, but not in the hybrids. \"HSE06, relaxed\" is no single point, but has each structure converged again in HSE06. At each charge DFT relaxed starting structures about the site. Where a first round of those gave a form of the wanted sort, with an even number of electrons, a learned potential proposed more. The lowest form of that sort was taken, which needn't be the lowest in the cell. Where hops were searched, it then settled, step by step, into any lower minimum that it reaches with its charge kept, either over less than 0.2 eV or, if that minimum is no hop away, by a way no higher than its lowest hop. The film wasn't annealed about it. The two added O stay bonded: as a molecule at 0, a superoxide at −1 and a peroxide at −2. Unlike other even forms, the molecule was relaxed with spin, as a triplet, and has to keep at least 1.4 of its spin of 2 on its own atoms. Two separate added O may lie lower, and so may the charge −4, as two oxide ions. The first starts lay within about 3.5 Å of the chosen O, and were followed wherever they relaxed to. No dispersion correction was added, which would lower a molecule's energy in the film. Its turning and rattling are treated as harmonic vibrations, which is crude in a wide void. A hop moves the defect by over 1.5 Å, or changes which anions are bonded to each other. It keeps its charge all the way, and in r²SCAN has a barrier back of at least 0.15 eV. Ways on which the charge leaves for a band weren't aimed at, and don't count. A hop may only cross the void that it's in, and leaving that can take several times as much, so the lowest doesn't show how mobile it is. It starts beside its cell's widest void, so the barriers to leaving that are probably higher than those between narrower places. Only the triplet's moves to other voids were aimed at, and at most sites only to those in which the molecule has at least 1.6 of its spin. That shuts out narrow voids, and any where it shares its spin with the film's O. A way counts if it keeps 1.4 at every minimum, though it may have less at a saddle. Splitting, or bonding to the film's O as a singlet, may be easier. A hop's barrier is r²SCAN's highest saddle over the start, with no zero-point energy or correction for images. Where it has several, those within 0.1 eV of that one were tested too, and some lower ones, as where its prefactor is large. Its rate adds the waiting time over any of them that lengthens the wait by a quarter or more in some method. An untested one may still be the slowest. A rate is along that one way, and counts no time in any minimum but the start. A hop's end may fall further. A single hop may be undone, so these aren't the activation energies of diffusion. Climbing-image nudged elastic bands (NEBs) ran towards the likeliest neighbouring minima. A saddle was sought at each hump, and any that converged was relaxed down both sides, until saddles, or NEBs with no hump, joined the two ends, or a few rounds had run. The lowest hops found are given, with each sort of end in turn. Rates are from harmonic transition-state theory with quantum modes and no thermal expansion, times Skodje and Truhlar's tunnelling factor for a parabolic barrier. A prefactor is one saddle's rate divided by exp(−barrier/kT), so it includes the zero-point energy, which the barrier leaves out. Every method's rate has r²SCAN's prefactor, in which any other mode within 15 cm⁻¹ of zero counts as 15. The modes are the whole cell's, at the lower cutoff. Structures and charges are r²SCAN's. A way that was still unjoined after a few rounds of NEBs was dropped, unless those put it under every joined hop, in which case more were run. In, Ga and Zn count as bonded to O, F or N within 2.65, 2.35 and 2.5 Å, and to Cl within 0.35 more. Two anions are bonded within 2.1 Å, or 2.3 with Cl. A metal's count of O leaves out an added O₂. Its bond to O is broken or made if it passes that length by 0.15 Å on both sides.", "film's_making": "The film is modelled by 6 cubic, periodic and stoichiometric cells of 150 atoms, with no surface and no hydrogen of their own. A learned potential cooled each from a melt, at 30 K/ps from 1,900 to 700 K, at no pressure. Most compositions were cooled more slowly, but those like this one then tend to crystallise. 2 more of this film's cells were dropped for beginning to crystallise. r²SCAN relaxed the cells to zero pressure, though a cube keeps a shear stress of about 1 GPa, and aged them: it put a vacancy (neutral, and +2) or a proton at each O, or a hydride beside each metal atom, relaxed, undid that and relaxed again, and kept any form that was over 0.04 eV lower with no O–O or metal–metal bond. A wider search can still find lower ones. A sputtered or ALD film isn't made so, and its structure may differ.", "known_errors": "At 14 sites of seven such defects in two compositions, r²SCAN's search was repeated with about twice the starts and paths. Two, of F and Cl in an O's place, found lower starts and hadn't ended. Of the others' 14 lowest barriers, eight stayed within 0.05 eV, and six fell, by 3 to 23%, so a lower hop is often missed. Converged again in cells four times as large, in r²SCAN at the lower cutoff, 13 barriers moved by 0.06 eV (root mean square; 4% of their mean), and one of them by about 20%. Another, which moves 26 atoms, didn't converge there. At the same structures, 94 r²SCAN barriers, none of them O₂'s, differed in VASP by 0.05 eV (root mean square; 4% of their mean), and the oxide ion's by 9%. Against the RPA at the same structures, 131 barriers of F, Cl, N₂ and the oxide ion differed by 8% in r²SCAN, 4% in HSE06, 5% in DD-PBE0 and 14% in HISS (root mean squares, over their mean of 1.3 eV). These defects' prefactors weren't tested, and nor was the harmonic approximation.", "lab_check": "We know of no measured barrier or rate that is surely this defect's, so these values are unchecked.", "cell": {"atoms": "In12 Zn60 O78", "side_Å": 12.22, "film's_density_g/cm³": 5.92}, "site": "cell 6, site 131, an O that was chosen beside its cell's widest void", "charges": [{"charge": "0", "start": {"it_is": "a triplet O₂ molecule", "bonds": ["O–O at 1.247 Å"], "its_anions": [{"atom": "O", "its_metals_(and_how_many_O_each_has)": "Zn at 2.26 Å (3 O)", "Bader_charge_e": -0.14, "spin": 0.81}, {"atom": "O", "its_metals_(and_how_many_O_each_has)": "Zn at 2.24 Å (3 O)", "Bader_charge_e": -0.21, "spin": 0.7}]}, "other_charges'_lowest_forms,_with_electrons_at_the_conduction_edge": {"−1": {"away_Å": 0.3, "over_this_start,_with_that_move_but_no_barrier_eV": {"r²SCAN": -0.67, "HSE06": -1.16, "DD-PBE0": -1.49, "HISS": -1.81, "HSE06, relaxed": -1.09}}, "−2": {"away_Å": 0.8, "over_this_start,_with_that_move_but_no_barrier_eV": {"r²SCAN": -0.7, "HSE06": -1.4, "DD-PBE0": -2.05, "HISS": -2.51, "HSE06, relaxed": -1.36}}}, "search": "12 relaxations at neighbouring places, 5 NEBs and 5 saddles, some of which may be the same", "hops": [{"hop": "O₂ moves to another place", "its_move_Å": 3.57, "saddles_on_the_way": 1, "film's_change": {"furthest_move": "O by 3.60 Å", "move_over_0.5_Å": "5 O and 3 Zn", "bonds_broken": "1 In–O and 3 Zn–O", "bonds_made": "4 Zn–O"}, "saddle": {"its_unstable_mode_moves_most": "O", "bonds": ["O–O at 1.247 Å"], "its_anions": [{"atom": "O", "its_metals_(and_how_many_O_each_has)": "Zn at 2.29 Å (3 O)", "Bader_charge_e": -0.19, "spin": 0.75}, {"atom": "O", "its_metals_(and_how_many_O_each_has)": "Zn at 2.21 Å (3 O), Zn at 2.45 Å (3 O)", "Bader_charge_e": -0.11, "spin": 0.84}], "moving_O's_metals": "Zn at 2.29 Å (3 O)", "atoms_within_3.5_Å_of_the_moving_O_xyz": "O 0.00 0.00 0.00; O -0.47 0.13 -1.15; Zn -0.58 2.21 0.14; O -0.24 1.61 1.93; O -2.44 -0.88 -0.38; Zn -1.28 -2.32 0.11; Zn 0.68 -1.43 -2.20; O 2.22 -0.55 -1.48; O 0.70 -2.71 0.29; O 0.99 2.53 -0.91; Zn 1.28 0.53 2.52; O 2.63 0.26 1.17; In 2.70 1.35 -0.66; In 2.75 -1.82 0.24; O -1.01 -2.10 -2.50; O -2.43 2.49 -0.18", "imaginary_wavenumber_cm⁻¹": 91}, "end": {"it_is": "a triplet O₂ molecule", "bonds": ["O–O at 1.253 Å"], "its_anions": [{"atom": "O", "its_metals_(and_how_many_O_each_has)": "Zn at 2.14 Å (3 O), Zn at 2.33 Å (3 O)", "Bader_charge_e": -0.21, "spin": 0.71}, {"atom": "O", "its_metals_(and_how_many_O_each_has)": "Zn at 2.35 Å (4 O), Zn at 2.49 Å (4 O)", "Bader_charge_e": -0.18, "spin": 0.74}]}, "end_over_the_start_eV": {"r²SCAN": 1.06, "HSE06": 1.08, "DD-PBE0": 1.08, "HISS": 1.07, "HSE06, relaxed": 1.09}, "barrier_eV": {"r²SCAN": 1.21, "HSE06": 1.15, "DD-PBE0": 1.14, "HISS": 1.11}, "barrier's_range_across_methods": {"eV": 0.11, "percent_of_their_mean": 9}, "zero-point_change_eV": 0.0, "rates": {"100 °C": {"prefactor_THz": 37.0, "log10_of_the_rate_per_second": {"r²SCAN": -2.8, "HSE06": -1.9, "DD-PBE0": -1.9, "HISS": -1.4}, "range_in_decades": 1.5}, "250 °C": {"prefactor_THz": 42.0, "log10_of_the_rate_per_second": {"r²SCAN": 1.9, "HSE06": 2.6, "DD-PBE0": 2.6, "HISS": 3.0}, "range_in_decades": 1.1}, "400 °C": {"prefactor_THz": 44.0, "log10_of_the_rate_per_second": {"r²SCAN": 4.6, "HSE06": 5.1, "DD-PBE0": 5.1, "HISS": 5.4}, "range_in_decades": 0.8}}, "notes": ["At the saddle, a run in relaxed HSE06 failed.", "In HISS there is little or no barrier back, so the end wouldn't last."]}], "notes": ["In r²SCAN, HSE06, DD-PBE0, HISS and relaxed HSE06, another charge's lowest form lies under the top of every hop that was found, so it may sooner change its charge in a film that has free electrons. Doing so in place may take more."]}], "note_on_the_runs": "A run of rough relaxations has up to four, with the time of all and the steps of the longest.", "run_times": ["rough r²SCAN relaxations of a search, in our DFT code, 3 runs (152 atoms): 704 to 2,558 s each on 8 vCPUs (Intel Xeon).", "rough r²SCAN bands, with their saddles and descents, in our DFT code, 5 runs (152 atoms): 505 to 12,732 s each on 8 vCPUs (AMD EPYC, Intel Xeon).", "r²SCAN saddle search and single point, in our DFT code (152 atoms): 742 s on 16 vCPUs (Intel Xeon).", "single points in HSE06, DD-PBE0, HISS, with the search for lower states, in our DFT code, 2 runs (152 atoms): 230 to 329 s each on one H100.", "r²SCAN relaxation and single point, in our DFT code (152 atoms): 517 s on 16 vCPUs (Intel Xeon).", "HSE06 relaxation and single point, in our DFT code (152 atoms): 106 s on one H100.", "the whole cell's rough r²SCAN force constants, by finite differences, in our DFT code, 2 runs (152 atoms): 256 to 301 s each on one H100."]}